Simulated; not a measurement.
{"formula": "Ba2SiP3", "space_group": "Cmce", "property": "relaxed structure and formation energy", "method": {"name": "r²SCAN+rVV10", "program": "dft"}, "notes": ["A learned potential took the relaxation's first steps, and DFT finished it. No distortion of lower symmetry was looked for, except any that an order of spins or orbitals brings, so the crystal may be unstable against one.", "The hull is built from a list of measured and predicted phases of these elements, in the same method. Most of those were relaxed by a learned potential and then loosely by DFT, which in a few left the potential's cell as it was.", "The states at the Fermi level are averaged over about 0.1 eV.", "A label such as Ba1 counts that element's sites, in the structure's order.", "The formation energy is relative to bcc Ba, diamond Si and black P (measured enthalpies usually start from red P or else from white P, which lies higher).", "Our list of phases has no other structure of this formula, so none was compared."], "values": {"formation_energy_eV_per_atom": -0.942, "energy_above_hull_meV_per_atom": 92, "cohesive_energy_eV_per_atom": 4.26, "band_gap_eV": 0.0, "states_at_fermi_level_per_eV_per_atom": 0.38, "unenhanced_sommerfeld_coefficient_mJ_per_K2_per_mol_of_atoms": 0.89, "density_g_per_cm3": 4.0, "volume_Å3_per_atom": 27.35, "magnetic_order": "none", "dimensions_of_bonding": 3, "is_polar": false, "nearest_neighbours_Å": {"Si–P": 2.18, "Ba–P": 3.18}, "neighbours": {"Ba1": "7 P (5 at 3.21 to 3.33 and 2 at 3.82 Å) [2 more P at 4.15 Å]", "Ba2": "7 P at 3.18 to 3.33 Å", "Si": "4 P (1 at 2.18, 1 at 2.21 and 2 at 2.36 Å) [SiP₄, with angles of 84, 104, 118 and 121°]", "P1": "2 Si at 2.36 Å (133° apart) and 4 Ba (2 at 3.33 and 2 at 3.82 Å)", "P2": "1 Si at 2.18 Å and 5 Ba (3 at 3.21, 1 at 3.23 and 1 at 3.25 Å)", "P3": "1 Si at 2.21 Å and 5 Ba at 3.18 to 3.33 Å"}, "shortest_distances_of_other_pairs_Å": {"Ba–Si": 3.65}, "lowest_mixture_of_other_formulas": [{"formula": "Ba4SiP4", "space_group": "P-43n", "share_of_atoms": 0.375, "formation_energy_eV_per_atom": -1.208, "structure_is_from": "the Materials Project"}, {"formula": "BaSiP2", "space_group": "C2/c", "share_of_atoms": 0.333, "formation_energy_eV_per_atom": -0.895, "structure_is_from": "Alexandria"}, {"formula": "Ba2SiP4", "space_group": "I-42d", "share_of_atoms": 0.292, "formation_energy_eV_per_atom": -0.971, "structure_is_from": "our own calculations"}], "energy_above_that_mixture_meV_per_atom": 92}, "structure": {"cell": {"a": 6.328, "b": 13.421, "c": 15.458}, "sites": [["Ba", "8f", 0, 0.0524, 0.1557], ["Ba", "8f", 0, 0.1421, 0.5638], ["Si", "8f", 0, 0.2461, 0.3457], ["P", "8e", 0.25, 0.3169, 0.25], ["P", "8f", 0, 0.0847, 0.3625], ["P", "8f", 0, 0.1516, 0.958]], "relaxed_in": "r²SCAN+rVV10", "before_relaxation": {"source": "a calculated one from the Alexandria database", "space_group": "Cmce", "cell": {"a": 6.388, "b": 13.655, "c": 15.53}, "sites": [["Ba", "8f", 0, 0.0513, 0.1543], ["Ba", "8f", 0, 0.143, 0.5634], ["Si", "8f", 0, 0.2439, 0.3444], ["P", "8e", 0.25, 0.3145, 0.25], ["P", "8f", 0, 0.0839, 0.3618], ["P", "8f", 0, 0.1532, 0.9562]]}}, "notes_on_the_results": {"notes": ["Through its 7 P, Ba1 shares faces with 5 Ba and 1 Si, edges with 3 Ba, and corners with 5 Ba and 6 Si. Through its 7 P, Ba2 shares faces with 3 Ba, edges with 5 Ba and 4 Si, and corners with 7 Ba and 1 Si. Through its 4 P, Si shares a face with 1 Ba, edges with 4 Ba, and corners with 7 Ba and 2 Si (Si–P–Si 133°).", "No moments survive from a start with parallel spins. The first, coarse run had moments, which died in the relaxation."], "on_the_method": {"known_error": "On compounds with a large volume per atom in our tests, it missed measured formation enthalpies by 0.06 eV per atom and volumes by 1.7% on average. Its competing phases and elements may have used any of our builds. Put on one zero, their energies agreed within 0.13 meV per atom in nine of ten, but about one magnetic run in fifty ended in another state."}}, "run_times": {"relaxation_and_ground_state": ["The learned potential PET-MAD, first guess at the structure, which DFT may not use (24 atoms): 17 s on 4 vCPUs (AMD EPYC).", "r²SCAN+rVV10 single point, 4 runs (24 atoms): from 8 s (81 k-points, light settings) to 20 s (128 k-points) on 16 vCPUs (AMD EPYC), summing to 56 s.", "r²SCAN+rVV10 relaxation, 3 runs (24 atoms, 7 steps): from 36 s (128 k-points) to 47 s (72 k-points, spin-polarised) on 16 vCPUs (AMD EPYC), summing to 2.1 min.", "r²SCAN+rVV10 single point with band energies (24 atoms, 80 k-points, bands at 78 k-points): 26 s on 16 vCPUs (AMD EPYC).", "Together these used 56 vCPU-minutes."]}}